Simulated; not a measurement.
{"formula": "SO3", "space_group": "P2_1/c", "property": "surface energy and band edges", "of": {"face": "(1 0 -1)", "termination": "O, with S at 1.17 Å beneath it as cut"}, "method": {"name": "r²SCAN+rVV10 on a slab, with HSE06 for the band edges that are marked so", "program": "dft", "known_error": "In our tests on ten faces, ionisation energies were on average 0.4 eV off in HSE06 and 0.8 in r²SCAN, and up to 1.1 and 1.7 too low (MgO), and seven faces' affinities 0.3 and 0.4 eV off on average, and up to 0.9 and 1.2; the surface energy is untested."}, "notes": ["Layers, chains or molecules can stay where the learned potential left them, with forces under the limit, so the outer atoms' moves are unsure.", "The cut isn't flat, but goes round some atoms.", "The cut breaks no bond between nearest neighbours.", "The slab is bare and stoichiometric. A learned potential (PET-OMat) chose its cut and starting positions, from which r²SCAN+rVV10 relaxed it, with its middle held. A reconstruction may have been missed.", "The remaining notes are on the crystal's structure and ground state.", "The gap in r²SCAN+rVV10 is typically 20 to 30% too narrow, by our tests."], "caution": "Some of these results are doubtful; see the notes after them.", "structure": {"cell": {"a": 6.062, "b": 4.03, "c": 8.85, "beta": 109.95}, "sites": [["S", "4e", 0.1807, 0.024, 0.295], ["O", "4e", 0.0029, 0.2268, 0.6645], ["O", "4e", 0.2868, 0.1961, 0.4403], ["O", "4e", 0.2977, 0.6472, 0.7059]], "relaxed_in": "r²SCAN+rVV10", "starting_structure": "a measured one from the Crystallography Open Database", "slab": {"atoms": 48, "thickness_A": 17.1, "surface_cell": {"a": 4.03, "b": 8.86, "gamma": 90.0}}}, "values": {"surface_energy_J_per_m2": 0.14, "ionisation_energy_eV": 9.71, "electron_affinity_eV": 3.59, "ionisation_energy_hse06_eV": 10.61, "electron_affinity_hse06_eV": 3.12, "gap_at_face_eV": 6.12, "tensile_surface_stress_averaged_over_directions_N_per_m": 0.0, "outer_atoms_move_out_from_slab_middle_A": {"O": 0.05}}, "ground_state": {"method": "r²SCAN+rVV10", "program": "dft", "energy_above_hull_meV_per_atom": 0, "magnetic_order": "none"}, "notes_on_the_results": {"notes": ["The gap is wider than any in our tests, so the band edges may be off by more than in those.", "Another cut of this face gives 0.26 J/m².", "The remaining notes are on the crystal's structure and ground state.", "Its volume ends 8% smaller than in the measured structure from which it began. The calculation leaves out thermal and zero-point expansion."]}, "run_times": {"this_property": ["The learned potential PET-OMat, first guess at the structure, which DFT may not use (16 atoms): 11 s on 4 vCPUs (AMD EPYC).", "The learned potential PET-OMat, screening and relaxations of candidate slabs, 3 runs (at most 128 atoms): from 66 s (1 face) to 7.1 min (14 faces) on 16 vCPUs (Intel Xeon), summing to 9.5 min.", "r²SCAN+rVV10 relaxation in a fixed cell, 10 runs (cell with vacuum): from 28 s (48 atoms, 8 k-points, 2 steps) to 2.0 min (48 atoms, 8 k-points, 6 steps) on 16 vCPUs (AMD EPYC), summing to 12 min.", "r²SCAN+rVV10 single point, 12 runs (cell with vacuum): from 11 s (32 atoms, 6 k-points) to 46 s (48 atoms, 15 k-points) on 16 vCPUs, summing to 4.5 min.", "r²SCAN+rVV10 single point, 6 runs: from 11 s (16 atoms, 60 k-points) to 31 s (32 atoms, 6 k-points, cell with vacuum) on 4 vCPUs (AMD EPYC), summing to 1.8 min.", "r²SCAN+rVV10 single point with band energies, 5 runs (48 atoms, cell with vacuum): from 28 s (15 k-points, bands at 26 k-points) to 73 s (20 k-points, bands at 35 k-points) on 16 vCPUs, summing to 4.4 min.", "r²SCAN+rVV10 single point with band energies, 2 runs (16 atoms, bands at 1 k-point): 7 s (45 k-points) and 7 s (36 k-points) on 4 vCPUs (AMD EPYC).", "HSE06 single point with band energies (16 atoms, 45 k-points, bands at 1 k-point): 20 s on 16 vCPUs (AMD EPYC).", "HSE06 single point, 5 runs (32 atoms, 6 k-points, cell with vacuum): 47 s to 3.7 min each on 16 vCPUs, summing to 12 min.", "Together these used 12 vCPU-hours.", "These runs were for 5 cuts of its faces together."]}}